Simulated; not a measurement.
{"material": "amorphous Co₈₁B₁₉", "nominal_atomic_percent": {"B": 19.0, "Co": 81.0}, "how_its_cells_were_made": "The learned potential PET-OMat-S 1.0 cooled 4 melts of about 100 atoms (starting temperature 2500 to 2700 K) at 68 to 73 K/ps, with its pressure corrected to DFT's, to 45% of their starting temperature, and then to 300 K in a few ps. VASP, in r²SCAN at one k-point, with collinear spin from a ferromagnetic start, then relaxed each glass's atoms and volume at 0 K. So fast a quench leaves more disorder than a real glass has, and the composition may really crystallise or unmix.", "cell": "Number 3 of 4. One cell's values scatter about the glass's.", "atoms_in_the_cell": {"B": 19, "Co": 81}, "structure": {"method": "A learned potential's quench, relaxed in r²SCAN by VASP.", "cubic_cell_side_angstrom": 9.94, "positions_angstrom": {"B": [[7.57, 2.81, 5.33], [9.16, 4.67, 0.4], [3.57, 8.14, 3.07], [9.12, 9.01, 6.83], [5.45, 5.11, 8.26], [6.22, 9.66, 0.39], [7.53, 5.02, 3.03], [2.15, 0.63, 4.36], [2.32, 7.35, 4.09], [0.82, 3.65, 7.66], [5.57, 2.91, 0.85], [7.24, 2.97, 8.19], [6.63, 4.11, 4.46], [8.13, 5.37, 6.91], [8.92, 1.26, 0.19], [1.77, 0.69, 7.47], [1.57, 2.13, 0.42], [9.93, 8.19, 9.92], [3.85, 4.54, 8.74]], "Co": [[7.3, 8.6, 2.21], [5.13, 8.99, 1.93], [6.5, 9.31, 8.2], [3.06, 1.04, 6.07], [3.39, 3.16, 0.42], [2.08, 7.86, 9.63], [0.48, 5.18, 6.1], [5.86, 4.0, 2.63], [0.32, 1.26, 3.79], [0.39, 3.56, 4.18], [4.48, 2.79, 6.4], [0.36, 6.85, 4.25], [8.84, 3.22, 6.87], [2.78, 8.82, 7.5], [1.43, 9.02, 3.28], [0.4, 9.38, 8.38], [6.63, 1.66, 6.78], [8.8, 7.09, 6.06], [2.1, 5.36, 8.03], [4.57, 1.09, 0.63], [6.28, 7.48, 9.92], [4.41, 8.9, 9.37], [2.47, 4.02, 6.08], [0.97, 9.5, 5.84], [7.91, 6.25, 1.13], [7.99, 6.97, 3.67], [6.88, 1.53, 9.69], [0.93, 2.14, 6.13], [9.56, 5.21, 8.27], [1.05, 3.93, 9.74], [4.53, 0.89, 8.04], [4.52, 4.32, 4.6], [2.16, 1.39, 2.16], [5.32, 3.11, 8.71], [2.12, 5.2, 4.07], [7.58, 3.73, 1.2], [8.23, 9.3, 0.11], [8.43, 4.83, 4.92], [0.39, 6.3, 0.29], [5.67, 2.25, 4.42], [2.38, 6.79, 6.07], [7.05, 0.41, 4.2], [2.73, 2.74, 8.08], [2.7, 5.47, 0.34], [4.07, 7.13, 1.13], [4.12, 2.66, 2.54], [2.63, 2.62, 4.24], [6.5, 4.18, 6.61], [9.61, 5.22, 2.55], [1.86, 6.77, 2.17], [9.07, 9.02, 4.24], [4.18, 6.6, 4.39], [2.86, 9.2, 1.41], [4.81, 7.95, 6.64], [7.22, 8.74, 6.05], [0.74, 7.25, 7.61], [8.08, 2.81, 3.38], [3.28, 8.83, 5.05], [5.71, 8.37, 4.18], [3.8, 5.09, 2.42], [4.08, 0.48, 3.49], [5.89, 6.46, 2.49], [8.47, 7.44, 8.58], [8.79, 3.04, 9.29], [8.62, 0.57, 2.27], [6.35, 1.4, 2.17], [4.11, 6.7, 8.68], [4.28, 5.47, 6.64], [9.79, 2.58, 1.61], [6.53, 6.68, 7.46], [6.35, 6.17, 5.15], [0.59, 1.78, 8.62], [7.31, 4.97, 9.0], [5.19, 0.17, 5.8], [1.77, 3.86, 2.13], [8.76, 0.99, 5.67], [0.59, 0.11, 0.84], [5.26, 5.02, 0.45], [8.46, 0.85, 7.99], [2.54, 0.55, 9.4], [9.59, 7.97, 1.99]]}}, "density": {"method": "The volume that VASP's r²SCAN gave after the learned potential's quench.", "known_error": "Against 31 measured amorphous metals it was 3% high on average, and its root-mean-square error in a change was 9%.", "g_per_cm3": 8.42}}